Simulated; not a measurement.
{"material": "amorphous Si₅₈Al₄₂ oxynitride with 18% N", "nominal_atomic_percent": {"Al": 15.9, "N": 11.19, "O": 50.97, "Si": 21.95}, "how_its_cells_were_made": "The learned potential PET-MAD-S 1.6 cooled 6 melts of about 99 atoms (starting temperature 4000 to 4300 K) at 88 to 95 K/ps, with its pressure corrected to DFT's, to 45% of their starting temperature, and then to 300 K in a few ps. VASP, in r²SCAN+rVV10 without spin, then relaxed each glass's atoms and volume at 0 K. Springs kept the hot anions from pairing. So fast a quench leaves more disorder than a real glass has, and the composition may really crystallise or unmix.", "cell": "Number 6 of 6. One cell's values scatter about the glass's.", "atoms_in_the_cell": {"Al": 15, "N": 11, "O": 50, "Si": 22}, "structure": {"method": "A learned potential's quench, last relaxed in r²SCAN+rVV10 by our DFT code.", "cubic_cell_side_angstrom": 10.606, "positions_angstrom": {"Al": [[6.93, 3.16, 10.18], [9.51, 4.49, 2.95], [3.12, 5.31, 5.0], [1.81, 9.47, 3.37], [6.59, 3.52, 7.14], [2.01, 8.88, 8.57], [7.9, 9.54, 7.31], [3.6, 9.51, 5.78], [9.17, 1.49, 7.33], [9.84, 1.83, 2.4], [10.18, 2.6, 10.1], [7.59, 6.67, 2.12], [10.27, 7.57, 3.5], [9.6, 9.56, 9.43], [3.25, 1.98, 5.33]], "N": [[8.36, 9.4, 5.47], [0.28, 3.29, 2.76], [0.82, 9.73, 9.77], [10.28, 1.23, 0.64], [5.75, 10.07, 0.67], [3.68, 8.2, 9.17], [5.95, 6.77, 7.85], [1.91, 10.59, 1.83], [10.31, 5.82, 9.43], [10.28, 0.6, 6.13], [9.05, 5.69, 1.55]], "O": [[8.08, 2.75, 7.13], [9.78, 6.19, 6.69], [6.62, 5.78, 3.26], [0.94, 3.72, 0.01], [6.23, 3.43, 1.12], [6.7, 0.17, 6.95], [6.28, 9.37, 3.43], [6.5, 4.91, 5.92], [1.22, 7.77, 2.6], [6.62, 7.47, 5.29], [1.66, 5.81, 5.78], [3.33, 7.39, 1.18], [5.23, 2.48, 7.05], [8.49, 9.34, 0.13], [1.96, 1.96, 6.85], [6.26, 3.26, 3.82], [8.46, 7.84, 3.3], [8.83, 0.1, 8.35], [3.13, 8.92, 4.28], [6.81, 1.1, 2.46], [6.45, 1.59, 9.75], [1.05, 7.57, 7.99], [4.8, 8.82, 6.8], [4.27, 6.18, 5.93], [5.07, 6.07, 10.24], [4.62, 0.3, 8.58], [3.83, 1.2, 0.19], [2.03, 0.71, 4.74], [1.71, 5.32, 1.68], [2.74, 2.71, 1.84], [4.27, 0.59, 5.89], [2.52, 5.86, 9.88], [9.44, 0.56, 3.5], [4.33, 0.62, 2.73], [2.14, 9.88, 6.96], [0.18, 9.16, 4.27], [8.73, 3.66, 10.2], [8.55, 4.4, 4.44], [3.29, 6.1, 3.49], [7.72, 6.06, 9.8], [6.34, 4.21, 8.81], [6.73, 7.67, 1.03], [9.12, 8.22, 8.24], [8.46, 2.96, 2.3], [1.66, 4.24, 8.19], [0.11, 3.79, 6.06], [10.38, 5.92, 4.09], [3.29, 3.58, 4.92], [10.48, 2.36, 8.34], [6.48, 8.92, 9.05]], "Si": [[0.85, 0.06, 0.53], [5.31, 0.87, 7.18], [2.43, 6.64, 2.31], [5.77, 10.5, 2.35], [9.65, 10.3, 4.82], [5.19, 0.63, 10.09], [0.91, 3.17, 7.3], [6.86, 2.7, 2.41], [7.0, 4.63, 4.31], [1.23, 5.03, 9.55], [9.01, 5.37, 10.51], [7.37, 8.58, 4.38], [10.19, 6.96, 8.06], [6.25, 5.82, 9.19], [0.15, 5.4, 5.63], [1.32, 0.51, 6.2], [6.93, 8.95, 0.11], [3.19, 1.15, 1.68], [1.48, 3.73, 1.75], [5.76, 6.45, 6.2], [3.67, 6.92, 10.29], [5.12, 8.26, 8.26]]}}, "density": {"method": "The volume that VASP's r²SCAN+rVV10 gave after the learned potential's quench.", "known_error": "It was 4% from the measured density (root mean square) in 45 oxide glasses and dense films.", "g_per_cm3": 2.75}, "thermal_conductivity": {"method": "Calculated by the harmonic theory of Allen and Feldman, in r²SCAN+rVV10 without spin, by our plane-wave PAW DFT code. That relaxed the cell's atoms again at its volume, to 0.003 eV/Å, and found its force constants by perturbation theory, at 500 eV and Γ. They were interpolated to 4×4×4 wavevectors, with the long-ranged forces of the Born charges. A mode's diffusivity sums its couplings to the others by the heat flux, and we gave that sum's delta function a Gaussian's standard deviation of 1.6 meV, which is four spacings of the lower half of the modes. The modes have Bose–Einstein statistics, and the structure is frozen at every temperature. Anharmonicity, the long free paths of sound waves, any electrons' heat and a film's interfaces are left out.", "known_error": "It usually reads low, and it failed its check on films. For about 55 bulk oxide glasses at room temperature, it gave a median 0.8 of the measured value, and 0.65 to 1.1 for eight in ten. About a quarter of those were measured as diffusivities, which we multiplied by our own heat capacities. For 19 oxide and nitride films the median was 0.8 too, but that range was 0.5 to 1.6, and it predicted the changes between one laboratory's films no better than assuming none. In–Zn and In–Ga–Zn oxides read 0.45 to 0.75, and no oxide of Hf or Zr could be checked. Other temperatures are nearly unchecked, and the cold values can be much lower still, as Si₃N₄'s was at 100 K.", "at_300_k_w_per_m_k": 1.15, "along_x_y_and_z_at_300_k_w_per_m_k": [1.12, 1.23, 1.1], "by_temperature_w_per_m_k": {"100 K": 0.498, "150 K": 0.746, "200 K": 0.924, "250 K": 1.05, "300 K": 1.15, "400 K": 1.28, "500 K": 1.36, "600 K": 1.41}}, "dielectric_response": {"method": "Perturbation theory in r²SCAN+rVV10 by our DFT code, on a shifted 2×2×2 mesh, with the ions' part from the harmonic modes at Γ. One soft mode can dominate that part in a cell.", "known_error": "These weren't themselves checked against measurements. In 356 oxide cells both constants were a median 2% above those of a method in VASP, whose static constant erred by about 25% against measured oxides. That one was 1.6 to 1.8 times too high for five of nine films with much La or Zr, and only 0.4 to 0.6 of the four highest measured constants, those of Nb₂O₅, SrTa₂O₆, LaLuO₃ and a bismuth borate.", "electronic_dielectric_constant": 2.75, "static_dielectric_constant": 6.74, "mean_born_charges_e": {"Al": 2.76, "N": -2.06, "O": -1.78, "Si": 3.2}}, "run_times": ["r²SCAN+rVV10 relaxation, perturbation theory with a field and Allen–Feldman sums in our DFT code (98 atoms): 392 s on 16 vCPUs (AMD EPYC)."]}